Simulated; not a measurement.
{"formula": "SmAuAs2", "space_group": "Cmce", "property": "Mössbauer parameters", "of": {"nucleus": "197Au"}, "method": {"name": "r²SCAN", "program": "our DFT code", "known_error": "Those of linear gold(I) were 11 to 38% too small, and those of square-planar gold(III) up to 1.9 mm/s off, most of all where the measured one is near zero."}, "notes": ["Spin–orbit coupling is left out, which can move the gradients at and beside Au. In our tests it moved some heavy elements' by next to nothing, and Bi's in Bi₂Se₃ by over half.", "The remaining notes are on the crystal's structure and ground state.", "Sm is calculated as trivalent, with its 4f electrons held in the core, so their moment and levels are left out. Its PAW file is pslibrary's, regenerated with an added f projector that was set by agreement with VASP.", "The ground state's values with spin–orbit coupling are our DFT code's without it, plus the changes that VASP finds in r²SCAN, since our DFT code can't add it with our PAW files that hold 4f electrons in the core."], "values": {"sites": {"Au": {"isomer_shift_mm_per_s": null, "quadrupole_splitting_mm_per_s": 0.51, "Vzz_1e21_V_per_m2": 4.73, "asymmetry": 0.28, "Vzz_axis": "at 58° to its shortest bond (to As)"}}}, "structure": {"cell": {"a": 5.721, "b": 5.735, "c": 20.649}, "sites": [["Sm", "8f", 0, 0.2371, 0.1168], ["Au", "8e", 0.25, 0.4766, 0.25], ["As", "8d", 0.2791, 0, 0], ["As", "8f", 0, 0.2378, 0.3421]], "relaxed_in": "r²SCAN", "starting_structure": "a calculated one from the Materials Project"}, "ground_state": {"method": "r²SCAN", "program": "our DFT code", "energy_above_hull_meV_per_atom": 59, "magnetic_order_without_4f_moments": "none"}, "notes_on_the_results": {"notes": ["The parameters are for atoms at rest. Velocities are for the γ ray of 77.3 keV. The splitting has the sign of eQVzz, for the ground level's tabulated quadrupole moment Q of +547 mb (Stone, IAEA, INDC(NDS)-0833, 2021).", "At Au the isomer shift comes out as −0.46 mm/s.", "By Löwdin's projections in our DFT code, Au's d orbitals hold 9.70 electrons, and dxy + dx²−y² − (dxz + dyz)/2 − dz² is +0.03, with z along the axis of Vzz. These counts move charge from anions to cations, so they compare only between sites with like neighbours, and to about 0.03 electron. A positive imbalance makes Vzz more positive, but uneven p orbitals, which aren't counted, often outweigh it.", "The isomer shift is against a source in Pt, from the density at the nucleus by a straight line that is fitted to the measured shifts of 12 sites. It misses those by nearly a fifth of their range, so the shift isn't given as a value. Any hyperfine field from the 4f moments of Sm is left out."]}, "run_times": {"this_property": ["Our DFT code, r²SCAN single point with electric field gradients (16 atoms, 576 k-points): 3.3 min on 4 vCPUs (Intel Xeon).", "Our DFT code, r²SCAN single point with electric field gradients on a coarser k-mesh as a check (16 atoms, 288 k-points): 2.3 min on 4 vCPUs (Intel Xeon).", "Our DFT code, r²SCAN single point (16 atoms, 288 k-points): 41 s on 16 vCPUs (AMD EPYC).", "Together these used 33 vCPU-minutes."]}}